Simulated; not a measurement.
{"material": "amorphous Ta₅₀Ti₄₂Nb₈ oxide", "nominal_atomic_percent": {"Nb": 2.43, "O": 69.6, "Ta": 15.2, "Ti": 12.77}, "how_its_cells_were_made": "The learned potential PET-MAD-S 1.6 cooled 6 melts of about 102 atoms (starting temperature 3800 to 4300 K) at 84 to 95 K/ps, with its pressure corrected to DFT's, to 45% of their starting temperature, and then to 300 K in a few ps. VASP, in r²SCAN+rVV10 without spin, then relaxed each glass's atoms and volume at 0 K. Springs kept the hot anions from pairing. So fast a quench leaves more disorder than a real glass has, and the composition may really crystallise or unmix.", "cell": "Number 1 of 6. One cell's values scatter about the glass's.", "atoms_in_the_cell": {"Nb": 2, "O": 71, "Ta": 16, "Ti": 13}, "structure": {"method": "A learned potential's quench, last relaxed in r²SCAN+rVV10 by our DFT code.", "cubic_cell_side_angstrom": 11.071, "positions_angstrom": {"Nb": [[10.52, 6.79, 3.89], [6.18, 4.84, 5.68]], "O": [[2.33, 5.69, 7.38], [10.32, 0.97, 7.19], [7.28, 6.2, 1.9], [5.47, 5.12, 3.62], [7.73, 0.84, 0.53], [2.84, 2.24, 4.15], [9.1, 4.01, 1.57], [4.16, 8.29, 2.59], [2.53, 3.59, 2.01], [1.1, 0.39, 8.91], [10.23, 0.15, 4.43], [9.65, 10.63, 2.08], [7.12, 8.15, 9.24], [3.84, 9.72, 0.06], [2.25, 2.06, 6.97], [2.32, 1.19, 0.34], [0.61, 9.67, 6.81], [7.68, 1.84, 3.17], [9.47, 7.98, 2.48], [6.36, 7.72, 3.81], [4.87, 1.9, 7.32], [7.48, 3.79, 4.82], [3.53, 10.97, 2.45], [2.59, 7.91, 8.73], [10.33, 1.61, 0.82], [2.7, 8.06, 5.75], [1.09, 0.95, 2.77], [7.75, 1.03, 6.2], [8.96, 4.1, 10.22], [2.38, 4.74, 4.72], [9.65, 9.03, 8.34], [2.75, 10.98, 5.4], [3.5, 5.79, 2.52], [1.67, 7.34, 1.02], [4.68, 2.42, 2.52], [6.39, 8.6, 1.28], [8.89, 9.16, 11.03], [6.63, 3.55, 1.19], [1.19, 9.4, 10.43], [5.11, 6.22, 0.61], [4.74, 6.33, 8.67], [7.19, 9.21, 6.55], [0.56, 4.59, 0.57], [5.23, 1.19, 0.05], [4.72, 6.2, 5.99], [0.22, 3.73, 6.7], [9.26, 5.47, 3.89], [2.74, 5.74, 10.53], [10.18, 2.8, 3.72], [10.92, 7.0, 9.64], [0.23, 6.49, 5.57], [7.82, 9.98, 4.17], [8.64, 6.04, 8.3], [5.27, 0.62, 5.02], [6.65, 4.96, 10.05], [8.67, 6.63, 11.04], [4.65, 3.41, 5.27], [6.53, 0.08, 8.63], [9.33, 8.16, 4.95], [0.71, 5.93, 2.87], [8.92, 3.09, 7.74], [7.35, 6.35, 5.84], [6.4, 4.33, 7.43], [6.06, 11.06, 2.5], [9.32, 0.41, 9.39], [4.64, 8.82, 7.54], [0.47, 8.9, 3.92], [7.06, 2.4, 9.11], [4.44, 3.39, 9.71], [3.82, 0.31, 9.04], [0.27, 2.88, 9.43]], "Ta": [[1.53, 7.52, 10.2], [6.24, 1.73, 1.53], [5.24, 1.72, 9.15], [6.29, 9.36, 8.12], [3.64, 7.12, 7.2], [4.82, 9.74, 1.67], [3.71, 1.62, 5.8], [4.6, 5.27, 10.12], [5.37, 6.71, 2.46], [1.64, 9.49, 5.33], [9.03, 7.55, 9.33], [2.48, 10.86, 10.2], [2.77, 1.59, 2.23], [10.47, 3.33, 11.03], [3.72, 4.09, 3.59], [7.05, 0.59, 4.52]], "Ti": [[9.68, 9.67, 3.72], [8.31, 1.43, 7.97], [1.25, 5.09, 6.1], [10.73, 10.56, 8.19], [7.84, 4.35, 8.6], [0.57, 2.27, 7.69], [7.51, 8.0, 5.16], [1.9, 5.6, 1.47], [10.43, 1.17, 2.87], [7.72, 4.9, 0.57], [8.73, 3.74, 3.42], [8.16, 7.91, 1.22], [9.17, 11.05, 0.18]]}}, "density": {"method": "The volume that VASP's r²SCAN+rVV10 gave after the learned potential's quench.", "known_error": "It was 4% from the measured density (root mean square) in 45 oxide glasses and dense films.", "g_per_cm3": 5.92}, "thermal_conductivity": {"method": "Calculated by the harmonic theory of Allen and Feldman, in r²SCAN+rVV10 without spin, by our plane-wave PAW DFT code. That relaxed the cell's atoms again at its volume, to 0.003 eV/Å, and found its force constants by perturbation theory, at 500 eV and Γ. They were interpolated to 4×4×4 wavevectors, with the long-ranged forces of the Born charges. A mode's diffusivity sums its couplings to the others by the heat flux, and we gave that sum's delta function a Gaussian's standard deviation of 1.1 meV, which is four spacings of the lower half of the modes. The modes have Bose–Einstein statistics, and the structure is frozen at every temperature. Anharmonicity, the long free paths of sound waves, any electrons' heat and a film's interfaces are left out.", "known_error": "It usually reads low, and it failed its check on films. For about 55 bulk oxide glasses at room temperature, it gave a median 0.8 of the measured value, and 0.65 to 1.1 for eight in ten. About a quarter of those were measured as diffusivities, which we multiplied by our own heat capacities. For 19 oxide and nitride films the median was 0.8 too, but that range was 0.5 to 1.6, and it predicted the changes between one laboratory's films no better than assuming none. In–Zn and In–Ga–Zn oxides read 0.45 to 0.75, and no oxide of Hf or Zr could be checked. Other temperatures are nearly unchecked, and the cold values can be much lower still, as Si₃N₄'s was at 100 K.", "at_300_k_w_per_m_k": 0.799, "along_x_y_and_z_at_300_k_w_per_m_k": [0.821, 0.839, 0.738], "by_temperature_w_per_m_k": {"100 K": 0.41, "150 K": 0.56, "200 K": 0.666, "250 K": 0.743, "300 K": 0.799, "400 K": 0.873, "500 K": 0.916, "600 K": 0.943}}, "dielectric_response": {"method": "Perturbation theory in r²SCAN+rVV10 by our DFT code, on a shifted 2×2×2 mesh, with the ions' part from the harmonic modes at Γ. One soft mode can dominate that part in a cell.", "known_error": "These weren't themselves checked against measurements. In 356 oxide cells both constants were a median 2% above those of a method in VASP, whose static constant erred by about 25% against measured oxides. That one was 1.6 to 1.8 times too high for five of nine films with much La or Zr, and only 0.4 to 0.6 of the four highest measured constants, those of Nb₂O₅, SrTa₂O₆, LaLuO₃ and a bismuth borate.", "electronic_dielectric_constant": 4.7, "static_dielectric_constant": 23.5, "mean_born_charges_e": {"Nb": 7.0, "O": -2.62, "Ta": 6.43, "Ti": 5.3}}, "run_times": ["r²SCAN+rVV10 relaxation, perturbation theory with a field and Allen–Feldman sums in our DFT code (102 atoms): 586 s on 16 vCPUs (AMD EPYC)."]}